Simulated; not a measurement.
{"formula": "PtAg2Au2", "space_group": "P-1", "property": "electric field gradients and quadrupole couplings", "method": {"name": "r²SCAN", "program": "dft", "known_error": "These runs use's own PAW data, which differ from the ground state's."}, "notes": ["The gradients are for atoms at rest. Vzz is the tensor's principal value of largest size. A coupling is the size of eQVzz/h, for the isotope's tabulated quadrupole moment Q (Stone, IAEA, INDC(NDS)-0833, 2021). A site's number counts its element's sites in the structure's order.", "Spin–orbit coupling is left out, which can move the gradients at and beside Pt and Au. In our tests it moved some heavy elements' by next to nothing, and Bi's in Bi₂Se₃ by over half.", "We haven't compared a gradient at Pt with measurement, so the known error doesn't cover it."], "caution": "Some of these results are doubtful; see the notes after them.", "values": {"sites": {"Pt": {"Vzz_1e21_V_per_m2": 3.79, "asymmetry": 0.56}, "Ag1": {"Vzz_1e21_V_per_m2": -3.14, "asymmetry": 0.65}, "Ag2": {"Vzz_1e21_V_per_m2": -3.8, "asymmetry": 0.21}, "Au1": {"Vzz_1e21_V_per_m2": -8.04, "asymmetry": 0.57, "Vzz_axis": "at 37° to its shortest bond (to Pt)", "isotope": "197Au", "quadrupole_coupling_size_MHz": 106, "highest_NQR_line_MHz": 56.0}, "Au2": {"Vzz_1e21_V_per_m2": -5.49, "asymmetry": 0.69, "Vzz_axis": "at 75° to its shortest bond (to Ag)", "isotope": "197Au", "quadrupole_coupling_size_MHz": 72.6, "highest_NQR_line_MHz": 39.0}}}, "structure": {"cell": {"a": 5, "b": 5.534, "c": 6.851, "alpha": 105.25, "beta": 110.86, "gamma": 91.19}, "sites": [["Pt", "2i", 0.0104, 0.443, 0.1874], ["Ag", "2i", 0.387, 0.3481, 0.6014], ["Ag", "2i", 0.4141, 0.2484, 0.9979], ["Au", "2i", 0.183, 0.9489, 0.2023], ["Au", "2i", 0.2053, 0.8302, 0.5921]], "relaxed_in": "r²SCAN", "starting_structure": "a calculated one from the Alexandria database"}, "ground_state": {"method": "r²SCAN", "program": "dft", "energy_above_hull_meV_per_atom": 35, "magnetic_order": "none"}, "notes_on_the_results": {"notes": ["By Löwdin's projections in the DFT code, Au1's d orbitals hold 9.76 electrons, and dxy + dx²−y² − (dxz + dyz)/2 − dz² is +0.01, with z along the axis of Vzz; Au2's d orbitals hold 9.78 electrons, and dxy + dx²−y² − (dxz + dyz)/2 − dz² is +0.01, with z along the axis of Vzz. These counts move charge from anions to cations, so they compare only between sites with like neighbours, and to about 0.03 electron. A positive imbalance makes Vzz more positive, but uneven p orbitals, which aren't counted, often outweigh it.", "The gradient at Pt is what is left of large parts that cancel.", "The gradient at Au1 and Au2 is less sure than the known error says. Those of linear gold(I) were 11 to 38% too small, and those of square-planar gold(III) up to 1.9 mm/s off, most of all where the measured one is near zero.", "At Pt, Ag1 and Ag2, a coarser mesh of k-points may change the gradient by up to a quarter, or by 0.04 × 10²¹ V/m² where it is small."]}, "run_times": {"this_property": ["r²SCAN single point with electric field gradients (10 atoms, 2,496 k-points): 3.7 min on 16 vCPUs (Intel Xeon).", "r²SCAN single point with electric field gradients on a coarser k-mesh as a check (10 atoms, 1,188 k-points): 2.0 min on 16 vCPUs (Intel Xeon).", "r²SCAN single point (10 atoms, 560 k-points): 28 s on 16 vCPUs (AMD EPYC).", "Together these used 98 vCPU-minutes."]}}